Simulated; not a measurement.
{"formula": "V6GeSi", "space_group": "Pm-3", "property": "plasma frequency and Fermi velocity", "method": {"name": "r²SCAN", "program": "The DFT code and BoltzTraP2 26.3.1", "known_error": "In our tests on 28 metals, its plasma frequencies missed the measured ones by 13% in the median and were mostly too high, most of all in the magnets Fe and FeSn, at 1.7 and 2.6 times the measured."}, "notes": ["BoltzTraP2 interpolated the bands from 121 irreducible k-points. The sums over the Fermi surface are at 300 K, without spin–orbit coupling. The plasma frequency is Drude's, unscreened. All electrons are taken to have one mean free path λ, which isn't calculated. Correlations that make electrons heavier are left out.", "These are the figures of the magnetic order that is given, and can change much with that order."], "caution": "The crystal's structure or ground state is in some doubt; see the notes after the results.", "structure": {"cell": {"a": 4.706}, "sites": [["V", "6f", 0.2561, 0, 0.5], ["Ge", "1a", 0, 0, 0], ["Si", "1b", 0.5, 0.5, 0.5]], "relaxed_in": "r²SCAN", "starting_structure": "a calculated one from the Materials Project"}, "values": {"plasma_frequency_eV": 3.35, "rms_fermi_velocity_1e5_m_per_s": 2.27, "resistivity_times_mean_free_path_1e-16_ohm_m2": 10.8, "spin_polarisation_of_current_percent": -22}, "ground_state": {"method": "r²SCAN", "program": "dft", "energy_above_hull_meV_per_atom": 0, "magnetic_order": "ferromagnetic", "kind_of_order_is_decided_in_this_method": false}, "notes_on_the_results": {"notes": ["The mean plasma frequency is 2.09 eV for the majority spin and 2.62 eV for the minority spin, which add in squares. In these sums the two spins have 0.28 and 0.80 states per eV and atom, with root-mean-square velocities of 2.78 and 2.06 × 10⁵ m/s. With one relaxation time, the current's spin polarisation is 22%, in favour of the minority spin.", "The remaining notes are on the crystal's structure and ground state.", "The magnetic order is undecided, since the lowest states are too close to rank with confidence. DFT often gives a metal weak moments that the real one lacks, so this one's may not be real."]}, "run_times": {"this_property": ["r²SCAN single point with band energies (8 atoms, 864 k-points, bands at 48 k-points, spin-polarised): 20 s on 4 vCPUs (AMD EPYC).", "r²SCAN single point with band energies, 2 runs (8 atoms, 864 k-points, spin-polarised): 11 s (bands at 121 k-points) and 13 s (bands at 320 k-points) on 16 vCPUs (AMD EPYC).", "BoltzTraP2, band interpolation and Boltzmann transport, 2 runs (8 atoms, 20 bands): 6 s (48 irreducible k-points) and 7 s (121 irreducible k-points) on 4 vCPUs (AMD EPYC).", "Together these used 8.6 vCPU-minutes."]}}